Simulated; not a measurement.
{"formula": "CsHgPaCl6", "space_group": "P-31c", "property": "orbital make-up of the electronic states", "method": {"name": "r²SCAN+rVV10, with Löwdin's projections of the states", "program": "our DFT code", "known_error": "In our tests on 61 crystals, our DFT code and VASP agreed within 0.05 eV on a centre and 1 point on a share nine times in ten, but another choice of orbitals often changes a share by 10 to 60% of itself, and typically moves a centre by 0.1 eV, or by 0.3 for an early metal's d and 0.7 for a metal's p."}, "notes": ["Our DFT code projects the states on free atoms' orbitals, made orthogonal by Löwdin's method, and our own script averages over energy, so counts and shares are approximate.", "A shell's centre is the mean energy of the middle 80% of its filled states, over all its element's atoms, and its marks are the means around their 10% and 90% points. Its count includes its share of the bonds, so a formally empty shell has one too.", "Energies are from the valence-band top, and states are counted down to −12 eV, or −17 for Cs 5p, Hg 5d, Pa 6d and Cl 3p. A shell may have gaps between its marks, so its centre is a mean and needn't be a level. Weight in a distant band can pull a mark far out, and the centre too.", "In reality the 5f states of Pa are much changed by spin–orbit coupling and by correlation, which are left out, so their figures are only a rough guide.", "The shares of the highest filled and the lowest empty state are means over any states that are degenerate with them. Those within 0.3 eV can differ, since a flatter band nearby can outweigh that state.", "The empty d shell of Cs isn't projected on, so the other atoms' shares take in part of that weight.", "The d shell of Pa is wide enough to take in part of the neighbours' states, so its weight in the filled states can be too high.", "These states are calculated without spin–orbit coupling, which would split Cs 5p and Hg 5d.", "The remaining notes are on the crystal's structure and ground state.", "Few compounds of Pa have been made, so a missing competing phase is likelier than usual.", "Where empty 5f levels set the gap, that in r²SCAN+rVV10 can be far narrower than a hybrid functional's, and we haven't tested it against measurement.", "With spin–orbit coupling a gap in r²SCAN+rVV10 is usually too narrow, so it needn't be nearer the real one than the gap without."], "caution": "Some of these results are doubtful; see the notes after them.", "structure": {"cell": {"a": 8.891, "c": 9.37}, "sites": [["Cs", "2c", "1/3", "2/3", 0.25], ["Hg", "2b", 0, 0, 0], ["Pa", "2d", "2/3", "1/3", 0.25], ["Cl", "12i", 0.1072, 0.4241, 0.5935]], "relaxed_in": "r²SCAN+rVV10", "starting_structure": "a calculated one from the Alexandria database"}, "values": {"filled_shells": {"Cs 5p": {"electrons_per_atom": 6.0, "centre_eV": -7.93, "lower_mark_eV": -8.0, "upper_mark_eV": -7.9}, "Hg 5d": {"electrons_per_atom": 10.0, "centre_eV": -4.04, "lower_mark_eV": -4.3, "upper_mark_eV": -3.8}, "Pa 6d": {"electrons_per_atom": 2.5, "centre_eV": null, "lower_mark_eV": null, "upper_mark_eV": -3.4}, "Pa 5f": {"electrons_per_atom": 1.6, "centre_eV": -2.85, "lower_mark_eV": -3.4, "upper_mark_eV": -1.9}, "Cl 3p": {"electrons_per_atom": 5.3, "centre_eV": -3.12, "lower_mark_eV": -4.3, "upper_mark_eV": -2.2}}, "shares_within_0.3_eV_of_the_valence_band_top_percent": {"Cl 3p": 9, "Pa 5f": 3, "Pa 6d": 1, "the rest": 87}, "shares_within_0.3_eV_of_the_conduction_band_bottom_percent": {"Pa 5f": 95, "Cl 3p": 4, "the rest": 1}, "shares_of_the_highest_filled_state_percent": {"Cl 3p": 11, "Pa 5f": 5, "the rest": 84}, "shares_of_the_lowest_empty_state_percent": {"Pa 5f": 99}}, "ground_state": {"method": "r²SCAN+rVV10", "program": "our DFT code", "energy_above_hull_meV_per_atom": 99, "magnetic_order": "none"}, "notes_on_the_results": {"notes": ["Part of Pa 6d lies far down, among the s bands, which pull its lower mark down to −15.5 eV, and can pull its centre too, which comes out at −6.26 eV, so neither is given as a value.", "The highest energy at which Cs 5p holds most of the states is −7.89 eV, and the next band begins 3.25 eV above that.", "The rest of the states lies in shells that aren't named, such as most elements' outer s, or in no orbital, as between the atoms. At the valence-band top it is so large that the named shells are a poor description. Most metals' empty p shells aren't projected on, so their neighbours' counts and shares take in part of that weight.", "The remaining notes are on the crystal's structure and ground state.", "The crystal's relaxation moved far from the starting structure.", "The crystal's strongest bonds, judged by their lengths, formed layers before its relaxation, and now form a three-dimensional network."]}, "run_times": {"this_property": ["Our DFT code, r²SCAN+rVV10 single point with density of states (18 atoms, 48 k-points, 384-point k-mesh for the density of states): 66 s on 16 vCPUs (Intel Xeon)."]}}